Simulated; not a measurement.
{"formula": "Cs2SiSe2S", "space_group": "C2/m", "property": "Bader charges", "method": {"name": "r²SCAN+rVV10, with Bader's analysis of the density", "program": "our DFT code", "known_error": "In our tests on over 100 crystals, our DFT code's and VASP's mean charges of an element differed by 0.01 e in the median, and by about 0.3 e at most, in perchlorates, where our DFT code's match a calculation with all the electrons."}, "notes": ["A Bader charge is not an oxidation state: in a salt it's usually smaller, and in an alloy it also counts how the atoms share the space.", "Our own script averages the atoms' charges, and gives any maximum of the density on a bond between two like atoms of a non-metal or metalloid to those atoms.", "The remaining notes are on the crystal's structure and ground state.", "The gap in r²SCAN+rVV10 is typically 20 to 30% too narrow, by our tests."], "structure": {"cell": {"a": 14.061, "b": 7.294, "c": 10.165, "beta": 125.83}, "sites": [["Cs", "4i", 0.0785, 0, 0.35], ["Cs", "4i", 0.2911, 0, 0.1831], ["Si", "4i", 0.3915, 0, 0.8285], ["Se", "4i", 0.214, 0, 0.7749], ["Se", "4i", 0.3958, 0, 0.614], ["S", "4g", 0, 0.2781, 0]], "relaxed_in": "r²SCAN+rVV10", "starting_structure": "a calculated one, made by putting other elements into a structure from the Materials Project or the Crystallography Open Database and relaxing it with the learned potential PET-OMat"}, "values": {"mean_charges_e": {"Cs": 0.81, "Si": 2.44, "Se": -1.31, "S": -1.43}, "mean_basin_volumes_Å3": {"Cs": 39.7, "Si": 7.5, "Se": 44.4, "S": 34.8}}, "ground_state": {"method": "r²SCAN+rVV10", "program": "our DFT code", "energy_above_hull_meV_per_atom": 0, "magnetic_order": "none"}, "run_times": {"this_property": ["Our DFT code, r²SCAN+rVV10 single point with Bader charges (12 atoms, 100 k-points): 13 s on 16 vCPUs (AMD EPYC)."]}}